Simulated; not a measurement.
{"formula": "BaCu8Mg2V6O26", "space_group": "Pm", "property": "effective masses", "method": {"name": "r²SCAN without spin–orbit coupling or phonons, as the bare bands' conductivity masses, averaged over each edge's carriers at 300 K", "program": "The DFT code and BoltzTraP2 26.3.1"}, "notes": ["A carrier's mass is the harmonic mean over directions.", "The distance to the next band is the least at one k-point, among the states within 0.1 eV of the edge.", "A density-of-states mass is that of one band with both spins which would hold as many carriers.", "The moments are held in their order, which a real crystal may have lost at 300 K. Another order, even of nearly the same energy, can halve or double a heavy mass.", "Values are capped at 50 mₑ. A heavier mass is only rough, and the interpolation's noise can make it far too light.", "Coordinates of k are in the reciprocal axes of the conventional cell.", "The remaining notes are on the crystal's structure and ground state.", "r²SCAN can choose the wrong magnetic order, or give one to a crystal that really has none."], "caution": "Some of these results are doubtful; see the notes after them.", "structure": {"cell": {"a": 8.303, "b": 5.972, "c": 10.744, "beta": 98.36}, "sites": [["Ba", "1a", -0.003, 0, -0.0006], ["Cu", "1a", 0.0936, 0, 0.692], ["Cu", "1a", 0.3429, 0, 0.5284], ["Cu", "1b", 0.6324, 0.5, 0.6468], ["Cu", "1b", 0.8796, 0.5, 0.4739], ["Cu", "2c", 0.3796, 0.2474, 0.8204], ["Cu", "2c", 0.5934, 0.2534, 0.3559], ["Mg", "1a", 0.2945, 0, 0.2395], ["Mg", "1b", 0.6808, 0.5, 0.9527], ["V", "1a", 0.6099, 0, 0.0841], ["V", "1a", 0.6674, 0, 0.7136], ["V", "1a", 0.9581, 0, 0.376], ["V", "1b", 0.0146, 0.5, 0.7977], ["V", "1b", 0.3039, 0.5, 0.4623], ["V", "1b", 0.3501, 0.5, 0.092], ["O", "1a", 0.0564, 0, 0.2513], ["O", "1a", 0.1055, 0, 0.5111], ["O", "1a", 0.3288, 0, 0.7064], ["O", "1a", 0.4475, 0, 0.9723], ["O", "1a", 0.5431, 0, 0.2428], ["O", "1a", 0.5761, 0, 0.5608], ["O", "1a", 0.8695, 0, 0.7166], ["O", "1b", 0.1069, 0.5, 0.4707], ["O", "1b", 0.3999, 0.5, 0.6152], ["O", "1b", 0.4273, 0.5, 0.9349], ["O", "1b", 0.5143, 0.5, 0.201], ["O", "1b", 0.6453, 0.5, 0.4691], ["O", "1b", 0.8711, 0.5, 0.6631], ["O", "1b", 0.9134, 0.5, 0.9202], ["O", "2c", 0.1391, 0.2655, 0.8131], ["O", "2c", 0.2447, 0.2634, 0.1115], ["O", "2c", 0.3569, 0.2493, 0.3885], ["O", "2c", 0.616, 0.2487, 0.7884], ["O", "2c", 0.7256, 0.2228, 0.0599], ["O", "2c", 0.8297, 0.2258, 0.3695]], "relaxed_in": "r²SCAN", "starting_structure": "a calculated one from the Materials Project"}, "values": {"electron_mass_mₑ": 22, "electron_masses_by_direction_mₑ": {"along a": 11, "along b": 24, "normal to the ab plane": "over 50"}, "electron_density_of_states_mass_mₑ": 8.4, "effective_density_of_conduction_states_at_300_K_per_cm3": 6.1e+20, "conduction_bottom_at": "zone-boundary point k = (0, 0.5, 0)", "distance_to_the_next_conduction_band_of_its_spin_eV": 0.06, "distance_to_the_conduction_bottom_of_the_other_spin_eV": 0.07, "hole_mass_mₑ": 3.2, "hole_masses_by_direction_mₑ": {"along b": 1.5, "along a": 4.1, "normal to the ab plane": 29}, "hole_density_of_states_mass_mₑ": 2.1, "effective_density_of_valence_states_at_300_K_per_cm3": 7.6e+19, "valence_top_at": "zone-boundary point k = (0, 0, 0.5)", "distance_to_the_next_valence_band_of_its_spin_eV": 0.17, "distance_to_the_valence_top_of_the_other_spin_eV": 0.11}, "ground_state": {"method": "r²SCAN", "program": "dft", "energy_above_hull_meV_per_atom": 19, "magnetic_order": "ferrimagnetic"}, "notes_on_the_results": {"notes": ["Electrons, whose edge lies at the zone-boundary point k = (0, 0.5, 0): 11.3 mₑ along a, 23.6 along b and 140 normal to the ab plane, with a harmonic mean of 21.8. Their density-of-states mass, that of one band with both spins which would hold as many carriers as all their valleys do, is 8.40 mₑ. At the edge's own wavevector, the next band of its spin lies 0.19 eV higher. Among the states within 0.1 eV of the edge, that vertical distance falls to about 0.06 eV. The other spin's edge lies about 0.07 eV higher.", "HSE06 puts the conduction bottom at zone-boundary point k = (0, 0, 0.5), so the electrons' masses may differ from these.", "The gap of these bands, 0.82 eV, is well under HSE06's, 3.02, but HSE06 can overstate the gaps of such compounds, so either may be the nearer.", "The remaining notes are on the crystal's structure and ground state.", "Its opposed Cu moments are equal, as in an antiferromagnet, and it counts as ferrimagnetic only because no symmetry relates their sites.", "Without a U, the gap in r²SCAN of a compound with moments on an open d shell can be several times too narrow."], "on_the_method": {"known_error": "We have no test on magnets or on bands as narrow as its electrons' and holes', whose masses depend strongly on the functional, and whose real carriers often hop as small polarons."}}, "run_times": {"this_property": ["r²SCAN single point with band energies, 6 runs (43 atoms, 80 k-points, spin-polarised): from 2.6 min (bands at 33 k-points) to 8.0 min (bands at 220 k-points) on 16 vCPUs, summing to 33 min.", "BoltzTraP2, band interpolation and Boltzmann transport (43 atoms, 16 bands, 213 irreducible k-points): 7 s on 4 vCPUs (AMD EPYC).", "Together these used 8.9 vCPU-hours."]}}